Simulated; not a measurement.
{"material": "amorphous Si₇₄H₂₆ at 1.986 g/cm³", "family": "covalent amorphous films", "design": {"base": "Si", "second": "H", "second_percent": 26, "third": null, "third_percent": 0, "fourth": null, "fourth_percent": 0, "packing": 90}, "nominal_atomic_percent": {"H": 26.0, "Si": 74.0}, "method": "One cell of this glass, which learned potentials quenched from the melt and DFT then relaxed. One cell's values scatter about the glass's. Springs hindered gas molecules from forming while it was hot, and where there is Si they also hinder any O from bonding to C or H. The density is an input. So fast a quench leaves far more dangling bonds than a real film has, and the composition may really crystallise or unmix. VASP then calculated the cells in r²SCAN+rVV10 at one k-point, without spin. A cell counts as relaxed if no force is over 0.15 eV/Å. A learned potential proposes how the ions follow a strain or a field, and directions in which it slides are pinned. That can leave one cell's modulus a fifth too high. The moduli are Voigt's averages, an upper bound. Neighbours are counted within 0.4 Å of the sum of their covalent radii but not across four-membered rings, and their means are over the atoms other than hydrogen. The mean bond length averages each kind of bond's median, and leaves out bonds to hydrogen. The formation energy is from the elements' crystals and molecules, whose runs had their own cutoff and k-meshes, with no correction. The electrons' responses are plain r²SCAN's. The spectrum is of independent electrons on a finer mesh, with the empty bands raised by HSE06's shift. The index is at 633 nm, from ε∞ in a finite field, with that spectrum's dispersion. A defect's absorption can pull a cell's index below √ε∞.", "check_against_measurements": {"summary": "Against measurements on deposited films, at their measured densities, this method's mean error, and its root-mean-square error in a change, were: Young's modulus 15% high and 31% (9 cases, and 4 with no value); index 31% high and 76% (10 cases, and 7 with no value); dielectric constant κ 4% low and 23% (13 cases, and 1 with no value). Over amorphous materials of all sorts, they were 1% high and 2% for 50 bond lengths, and 1% high and 13% for 53 coordination numbers. The index did no better than predicting no change. No formation energy or thermal conductivity was compared.", "properties": {"Young's modulus": {"bar": "missed, with an error in a change of 31%, against a bar of 22% and 143% for predicting no change", "least_change_taken_as_resolved": "37%"}, "dielectric constant κ": {"bar": "missed, with an error in a change of 23%, against a bar of 15% and 40% for predicting no change", "least_change_taken_as_resolved": "27%"}, "mean bond length": {"bar": "missed, with an error in a change of 2.7% among films, against a bar of 2% and 22% for predicting no change", "least_change_taken_as_resolved": "4%"}, "mean coordination number": {"bar": "missed, with an error in a change of 13% (15% among films), against a bar of 10% and 69% for predicting no change", "least_change_taken_as_resolved": "17%"}}, "failed": {"refractive index": "an error in a change of 76%, against a bar of 3.5% and 18% for predicting no change"}}, "atoms_in_the_cell": {"H": 32, "Si": 91}, "density_g_per_cm3": 1.986, "youngs_modulus_gpa": 78.689, "mean_coordination": 4.0, "mean_bond_length_angstrom": 2.352, "formation_energy_ev_per_atom": 0.207, "pressure_gpa": -0.229, "static_dielectric_constant": 10.955, "refractive_index": 3.687, "bulk_modulus_gpa": 49.996, "shear_modulus_gpa": 31.789, "electronic_dielectric_constant": 10.047, "hse06_gap_between_levels_at_gamma_ev": 1.239, "failures": [], "structure_from_the_learned_potential": {"cubic_cell_side_angstrom": 12.934, "positions_angstrom": {"H": [[6.756, 5.599, 10.981], [4.083, 6.056, 10.761], [3.16, 4.374, 1.255], [7.811, 4.757, 4.799], [3.498, 11.846, 12.232], [1.343, 4.636, 11.186], [5.577, 3.361, 0.456], [7.731, 6.249, 1.261], [5.073, 4.903, 9.455], [2.115, 0.702, 0.886], [9.971, 3.945, 12.856], [1.359, 2.538, 11.695], [10.788, 2.593, 11.196], [2.701, 0.839, 6.375], [12.857, 12.818, 1.176], [11.568, 6.196, 4.569], [2.483, 0.713, 10.666], [4.759, 2.098, 2.334], [10.982, 0.975, 0.908], [8.279, 2.396, 1.223], [10.132, 2.853, 2.442], [5.525, 6.112, 12.795], [6.732, 1.537, 4.261], [7.832, 1.963, 12.16], [12.732, 0.566, 12.241], [1.052, 3.65, 1.564], [7.778, 12.377, 4.23], [2.506, 2.073, 7.687], [4.276, 2.125, 11.287], [3.481, 2.168, 0.305], [5.988, 3.83, 3.713], [12.643, 5.196, 0.922]], "Si": [[3.346, 10.789, 5.966], [12.396, 12.5, 11.195], [1.718, 11.652, 7.461], [7.701, 1.644, 7.134], [1.72, 2.866, 4.592], [6.39, 9.989, 12.333], [12.125, 12.156, 4.173], [1.628, 7.388, 9.635], [8.273, 8.641, 12.072], [7.393, 2.457, 10.83], [2.962, 10.69, 11.453], [10.988, 8.175, 10.318], [3.953, 7.398, 10.125], [5.22, 7.859, 2.52], [4.977, 6.781, 4.79], [11.41, 5.929, 10.719], [0.083, 0.513, 7.218], [10.42, 9.563, 12.157], [7.522, 7.166, 8.098], [2.837, 6.486, 3.608], [8.631, 12.278, 10.101], [9.675, 5.158, 12.041], [7.867, 4.683, 10.582], [4.526, 7.039, 0.464], [4.761, 9.777, 7.602], [5.169, 12.758, 9.27], [9.463, 1.375, 5.613], [8.77, 1.51, 9.231], [7.625, 9.846, 4.724], [8.002, 0.872, 3.842], [0.106, 2.701, 6.269], [1.636, 1.899, 10.383], [0.655, 4.416, 7.774], [0.998, 0.605, 1.862], [10.013, 12.783, 0.899], [4.845, 2.124, 0.848], [8.879, 6.851, 0.512], [2.38, 10.198, 3.905], [4.833, 12.508, 5.228], [10.065, 4.941, 7.111], [3.109, 4.656, 5.066], [5.103, 7.505, 8.097], [5.226, 1.982, 10.152], [11.022, 11.221, 2.382], [4.254, 9.941, 2.614], [7.965, 4.894, 8.219], [10.597, 5.78, 3.506], [0.65, 6.315, 0.623], [2.462, 3.213, 8.655], [10.688, 10.581, 7.207], [0.036, 10.034, 7.655], [0.636, 10.559, 11.664], [9.826, 9.506, 3.61], [7.009, 10.557, 7.016], [5.757, 11.192, 1.366], [1.156, 8.208, 3.921], [5.994, 11.137, 3.678], [2.898, 0.868, 4.903], [6.981, 7.748, 4.003], [11.062, 12.624, 6.144], [4.733, 3.69, 8.676], [0.461, 2.794, 2.616], [3.547, 6.414, 6.656], [4.38, 8.856, 11.896], [0.709, 5.982, 11.264], [10.882, 2.449, 9.711], [8.065, 0.948, 1.504], [8.706, 8.433, 9.722], [11.195, 3.551, 3.214], [11.522, 4.553, 8.859], [10.234, 11.838, 11.697], [8.507, 6.045, 4.513], [6.372, 3.633, 7.002], [1.439, 12.336, 3.788], [6.235, 12.768, 7.117], [12.247, 9.969, 0.685], [12.649, 0.997, 9.429], [3.431, 11.21, 9.133], [0.071, 8.231, 6.061], [5.406, 4.438, 4.94], [9.25, 7.063, 6.455], [6.531, 12.041, 11.112], [2.775, 5.808, 1.379], [1.298, 6.652, 7.383], [10.396, 7.634, 2.173], [10.85, 3.24, 5.536], [8.762, 10.493, 8.599], [10.701, 8.774, 5.705], [0.129, 9.155, 9.809], [6.142, 0.27, 0.279], [12.718, 8.072, 1.895]]}}, "structure_relaxed_by_dft": {"cubic_cell_side_angstrom": 12.934, "positions_angstrom": {"H": [[6.76, 5.644, 10.986], [4.059, 6.035, 10.799], [3.184, 4.408, 1.286], [7.824, 4.717, 4.838], [3.496, 11.873, 12.234], [1.325, 4.621, 11.23], [5.642, 3.383, 0.534], [7.748, 6.245, 1.302], [5.111, 4.94, 9.456], [2.275, 0.604, 0.846], [9.984, 3.94, 12.862], [1.405, 2.534, 11.654], [10.8, 2.6, 11.214], [2.75, 0.822, 6.379], [0.038, 12.778, 1.092], [11.536, 6.129, 4.603], [2.507, 0.683, 10.593], [4.716, 2.101, 2.371], [10.971, 0.989, 0.887], [8.241, 2.404, 1.248], [10.118, 2.808, 2.426], [5.5, 6.155, 12.76], [6.735, 1.481, 4.327], [7.815, 1.926, 12.169], [12.699, 0.641, 12.209], [1.051, 3.644, 1.555], [7.884, 12.328, 4.231], [2.632, 2.128, 7.607], [4.3, 2.101, 11.292], [3.487, 2.31, 0.306], [6.045, 3.821, 3.697], [12.633, 5.174, 0.976]], "Si": [[3.326, 10.778, 5.959], [12.376, 12.537, 11.19], [1.708, 11.685, 7.453], [7.7, 1.626, 7.145], [1.708, 2.842, 4.533], [6.377, 9.986, 12.324], [12.001, 12.813, 3.974], [1.623, 7.388, 9.654], [8.268, 8.653, 12.082], [7.389, 2.465, 10.851], [2.946, 10.716, 11.456], [10.982, 8.19, 10.339], [3.949, 7.376, 10.147], [5.118, 7.798, 2.566], [5.035, 6.711, 4.864], [11.39, 5.939, 10.725], [0.063, 0.518, 7.2], [10.419, 9.571, 12.179], [7.533, 7.145, 8.109], [2.889, 6.545, 3.615], [8.612, 12.278, 10.088], [9.666, 5.16, 12.062], [7.853, 4.698, 10.599], [4.507, 7.07, 0.459], [4.743, 9.758, 7.585], [5.18, 12.742, 9.254], [9.479, 1.351, 5.65], [8.764, 1.528, 9.245], [7.64, 9.834, 4.699], [8.013, 0.841, 3.871], [0.117, 2.715, 6.246], [1.66, 1.886, 10.34], [0.666, 4.402, 7.791], [1.126, 0.548, 1.802], [9.998, 12.787, 0.892], [4.841, 2.173, 0.882], [8.878, 6.863, 0.533], [2.311, 10.198, 3.927], [4.817, 12.493, 5.183], [10.066, 4.916, 7.095], [3.136, 4.616, 5.014], [5.105, 7.479, 8.122], [5.234, 1.975, 10.143], [11.046, 11.301, 2.416], [4.204, 9.927, 2.652], [7.972, 4.868, 8.223], [10.59, 5.737, 3.494], [0.62, 6.301, 0.637], [2.5, 3.215, 8.632], [10.686, 10.585, 7.192], [0.039, 10.058, 7.668], [0.615, 10.598, 11.676], [9.869, 9.543, 3.613], [7.018, 10.537, 6.985], [5.698, 11.167, 1.35], [1.124, 8.195, 3.943], [5.984, 11.084, 3.654], [2.86, 0.824, 4.889], [6.95, 7.72, 4.023], [11.068, 12.598, 6.096], [4.762, 3.716, 8.695], [0.458, 2.704, 2.545], [3.538, 6.399, 6.641], [4.353, 8.875, 11.884], [0.692, 5.972, 11.274], [10.884, 2.456, 9.723], [8.046, 0.946, 1.523], [8.704, 8.437, 9.729], [11.204, 3.48, 3.188], [11.521, 4.555, 8.861], [10.22, 11.845, 11.685], [8.492, 6.006, 4.497], [6.375, 3.605, 7.006], [1.342, 12.325, 3.807], [6.233, 12.749, 7.087], [12.24, 10.0, 0.723], [12.648, 1.006, 9.407], [3.413, 11.216, 9.124], [0.058, 8.229, 6.101], [5.429, 4.367, 4.939], [9.246, 7.035, 6.439], [6.52, 12.05, 11.129], [2.76, 5.833, 1.382], [1.281, 6.644, 7.403], [10.388, 7.633, 2.21], [10.859, 3.217, 5.521], [8.758, 10.491, 8.582], [10.69, 8.754, 5.717], [0.123, 9.167, 9.816], [6.091, 0.273, 0.304], [12.704, 8.072, 1.901]]}}, "run_times": ["melt and quenches on learned NEPs in LAMMPS, and an anneal on PET-MAD-S 1.6, 6 runs (123 atoms): 5,320 to 6,739 s each on 4 vCPUs (AMD EPYC).", "r²SCAN+rVV10 relaxation in VASP, 6 runs (123 atoms): 276 to 482 s each on 16 vCPUs (AMD EPYC, Intel Xeon).", "r²SCAN response to a field in VASP, 2 runs (123 atoms): 480 to 2,360 s each on 16 vCPUs (AMD EPYC, Intel Xeon).", "r²SCAN+rVV10 force constants in VASP, 2 runs (123 atoms): 620 to 671 s each on 16 vCPUs (AMD EPYC, Intel Xeon).", "r²SCAN+rVV10 elastic constants in VASP, 6 runs (123 atoms): 522 to 1,026 s each on 16 vCPUs (AMD EPYC, Intel Xeon).", "HSE06 levels in VASP, 4 runs (123 atoms): 78 to 216 s each on 16 vCPUs (AMD EPYC, Intel Xeon).", "r²SCAN optical spectrum in VASP, 4 runs (123 atoms): 214 to 565 s each on 16 vCPUs (AMD EPYC, Intel Xeon).", "r²SCAN response to a field in VASP, with no result, 2 runs: 41 to 95 s each on 16 vCPUs (AMD EPYC, Intel Xeon)."]}